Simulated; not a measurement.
{"property": "formation energy and charge levels of a defect in a 2D semiconductor or insulator", "host": "monolayer MoS₂ (2H) under 4% biaxial tension", "formula": "MoS2", "defect": "an adatom of Hf", "symbol": "Hf_ad", "series": ["Adatoms on monolayer MoS₂ under 4% biaxial tension, with what is put in changing", "Hf_ad in monolayer MoS₂, with the biaxial strain changing"], "method": "Plane-wave PAW DFT in our DFT code, on a free-standing monolayer that repeats only in its plane, with no symmetry and no vibrations. r²SCAN+rVV10 made 113 rough relaxations in a cell of 48 sites at one k-point, from different sites, remade bonds, random moves and net spins, and from the lowest neutral shapes among 120 relaxations in a learned potential. The search had no starts from the learned potential PET-MAD. In 3,051 other cases its starts gave a neutral form over 0.1 eV (4% of a typical gap) below the other first starts' in 1.0%, and such a form of another defect in 2.4%. That test covered only neutral states. r²SCAN+rVV10 relaxed the lowest few at each charge in the main cell of 108 sites at Γ, and HSE06, which has no dispersion here, relaxed the lowest few of those, and each charge's shape at the next. r²SCAN+rVV10 also tried HSE06's lowest. rev-vdW-DF2 relaxed only r²SCAN+rVV10's lowest, or failing that HSE06's. Each of these three functionals has its own lattice, which is strained and held. Forces were brought under 0.025 eV/Å. The charges from −2 to +2 were tried. The screened hybrid is a single point on HSE06's structure. It is r²SCAN with a share of exact exchange that follows the sheet's calculated screening, from 5% at short range to 100% at long range. Spin–orbit coupling is only in the values that name it, which are single points with any moment along the normal. Each listed charge's lowest state in the main cell was tested by our DFT code's search for lower electronic states. A charged cell is corrected to a lone defect by our own form of the dielectric-slab correction (after Komsa and others, Phys. Rev. X 4, 031044), with r²SCAN+rVV10's static polarisabilities and the far atoms' potentials.", "lab_check_and_known_error": "This kind missed its lab check for levels, sites and ionisation energies, and passed it for the type of doping. The levels were measured by tunnelling in Mo and W dichalcogenides on substrates, while these sheets are free, and are themselves uncertain by 0.1 to 0.35 eV. With spin–orbit shifts added, HSE06's one-electron levels missed 21 measured depths by 0.30 eV on average (14% of the gap, against a mark of 10%), mostly by being shallower, and ordered 87% of clearly different pairs rightly. Its charge transition levels missed 12 by 0.29 eV (15%), the screened hybrid's by 0.27 (14%), and both ordered only 55% rightly. HSE06 had the measured type of doping in 24 of 26 cases, and the site, shape or spin in 10 of 14, some of them measured on thicker crystals, and two hosts' ionisation energies missed by 3% on average. Before doubtful measurements were set aside those were 25 of 29, 10 of 15 and, for three hosts, 6%. No formation energy was checked against a measurement. In r²SCAN+rVV10, and mostly in Mo and W dichalcogenides, a cell about twice as large moved formation energies and levels by 0.02 eV on average (under 1% of the mean energy or gap), though a shallow carrier's can move by 0.2. In that functional VASP repeated 49 formation energies to 0.02 eV on average (0.7% of their mean size), and 99 levels to under 0.01 eV (0.3% of the gap). In 59 cases from across this kind, a search with three times the starts found an HSE06 state that was over 0.1 eV lower (4% of a typical gap) at 10 of 195 charges, by up to 0.85 eV, though at none in a Mo or W dichalcogenide.", "definitions": "A defect counts as named while its guests stay near their sites and no other atom leaves its own by most of a bond. Other defects of the same atoms, such as swaps, weren't searched in full. Charge transition levels are thermodynamic, between the lowest shapes and spins found at each charge, and include the weakly screened energy of charging a sheet in vacuum. Of the band gaps, only the screened hybrid's and G₀W₀'s have that energy too, so a level just beyond another method's edge (a negative depth) can be inside a free sheet's gap. The screened hybrid's depths can be a few tenths of an eV too large, as its gap is mostly wider than G₀W₀'s and lacks spin–orbit coupling. A substrate or a dielectric would narrow the gap, and make donors and acceptors shallower. A carrier spreads over the cell if its mean weight on the outer half of the atoms is over 60% of that on all. A charge that is only such a carrier isn't counted, and a method that doesn't hold a charge has no value for its levels. A defect that is positive at mid-gap acts as a donor, and one that is negative as an acceptor, while a neutral one may still be a deep trap. There two charges are given where a level lies within 0.1 eV, and a neutral defect's spread carrier counts as given up. The screening length is 2π times the in-plane polarisability. One-electron levels are Kohn–Sham eigenvalues above that method's valence band, aligned by the far atoms with no charge correction. They're among the ten bands on either side of the last filled one, less those that spread over the cell. Without spin or spin–orbit coupling each holds two electrons. HSE06's solid reservoirs have r²SCAN+rVV10's cells, which are scaled to its own minimum unless they hold layers, chains or molecules. In a limit that is rich in one of the host's elements, the monolayer sets the other's, and no further compound is considered. A method in which the monolayer is unstable against its elements has no such limits. Heights count from the bent sheet, and nearest atoms are in Å from the defect's middle, with z along the normal. Moments are Hirshfeld's. A small v is a vacancy.", "notes": ["Hf_ad(-1) has opposed moments in HSE06, which favours them, so it may be a broken-symmetry stand-in for the true spin state. Its largest moment is 0.7 μB there, and 0.7 in r²SCAN+rVV10.", "In r²SCAN+rVV10 the level to the charge +2 lies well inside the valence band, and isn't listed.", "In HSE06 the level to the charge -2 lies well inside the conduction band, and isn't listed.", "In the screened hybrid the charge +1 is stable over less than 0.15 eV, which is within the method's error."], "host_values": {"lattice_constants_Å": {"HSE06": [3.276], "r²SCAN+rVV10": [3.299], "rev-vdW-DF2": [3.297]}, "bonds_in_HSE06_Å": {"Mo–S": [2.42]}, "band_gap_eV": {"HSE06": 1.29, "screened hybrid": 1.76, "r²SCAN+rVV10": 0.88, "rev-vdW-DF2": 0.9, "r²SCAN+rVV10 with spin–orbit coupling": 0.88}, "valence_band_from_the_vacuum_eV": {"HSE06": -6.16, "screened hybrid": -6.36, "r²SCAN+rVV10": -5.9, "rev-vdW-DF2": -5.94, "r²SCAN+rVV10 with spin–orbit coupling": -5.9}, "static_screening_length_in_r²SCAN+rVV10_Å": 46.4, "formation_energy_eV_per_formula_unit": {"HSE06": -2.77, "r²SCAN+rVV10": -2.63, "rev-vdW-DF2": -2.54}}, "formation_energy_when_neutral_eV": {"caution": "Some of these results are doubtful; see the notes after them.", "from hcp Hf": {"HSE06": 1.59, "r²SCAN+rVV10": 1.67, "rev-vdW-DF2": 1.7}, "notes_on_the_results": {"caution": ["In HSE06 the neutral adatom has moved one of the sheet's atoms 1.8 Å off its site, so this isn't a plain adatom's value."]}}, "energy_released_as_the_free_neutral_atom_joins_the_sheet_eV": {"HSE06": 4.52, "r²SCAN+rVV10": 5.02, "rev-vdW-DF2": 4.78}, "charge_with_the_Fermi_level_at_mid_gap": {"HSE06": "0", "screened hybrid": "0", "r²SCAN+rVV10": "0", "rev-vdW-DF2": "0"}, "charges_stable_within_the_gap": {"HSE06": [0], "screened hybrid": [1, 0]}, "charge_transition_levels": [{"transition": "(+1/0)", "caution": "Some of these results are doubtful; see the notes after them.", "from_the_vacuum_eV": {"HSE06": -6.22, "screened hybrid": -6.26, "r²SCAN+rVV10": -6.11, "rev-vdW-DF2": -6.33, "r²SCAN+rVV10 with spin–orbit coupling": -6.1}, "above_the_valence_band_eV": {"HSE06": -0.06, "screened hybrid": 0.1, "r²SCAN+rVV10": -0.21, "rev-vdW-DF2": -0.39, "r²SCAN+rVV10 with spin–orbit coupling": -0.2}, "below_the_conduction_band_eV": {"HSE06": 1.35, "screened hybrid": 1.66, "r²SCAN+rVV10": 1.08, "rev-vdW-DF2": 1.29, "r²SCAN+rVV10 with spin–orbit coupling": 1.08}, "notes_on_the_results": {"caution": ["In HSE06 the neutral adatom has moved one of the sheet's atoms 1.8 Å off its site, so this isn't a plain adatom's value."]}}, {"transition": "(0/-1)", "caution": "Some of these results are doubtful; see the notes after them.", "from_the_vacuum_eV": {"HSE06": -4.66, "screened hybrid": -4.48, "r²SCAN+rVV10": -4.68, "rev-vdW-DF2": -4.48, "r²SCAN+rVV10 with spin–orbit coupling": -4.69}, "above_the_valence_band_eV": {"HSE06": 1.5, "screened hybrid": 1.88, "r²SCAN+rVV10": 1.22, "rev-vdW-DF2": 1.46, "r²SCAN+rVV10 with spin–orbit coupling": 1.21}, "below_the_conduction_band_eV": {"HSE06": -0.21, "screened hybrid": -0.12, "r²SCAN+rVV10": -0.34, "rev-vdW-DF2": -0.56, "r²SCAN+rVV10 with spin–orbit coupling": -0.33}, "notes_on_the_results": {"caution": ["In HSE06 the neutral adatom has moved one of the sheet's atoms 1.8 Å off its site, so this isn't a plain adatom's value."]}}], "agreement_of_the_methods": "HSE06, r²SCAN+rVV10 and rev-vdW-DF2 agree on the sign of the formation energy from the elements, and span 0.11 eV, or 6% of the largest. HSE06, screened hybrid, r²SCAN+rVV10 and rev-vdW-DF2 agree on its charge at mid-gap. From the vacuum, the 4 functionals' (+1/0) levels span 0.22 eV, or 17% of HSE06's gap. From the vacuum, the 4 functionals' (0/-1) levels span 0.20 eV, or 16% of HSE06's gap.", "states": [{"charge": 1, "method": "HSE06", "net_spin_μB": 1, "structure": "One S lies 1.21 Å outwards and 1.11 Å sideways from a site of S, with 1 Hf at 2.29 Å and 1 Mo at 2.59 Å. From it, that site's other neighbours are 2 Mo at 4.17 Å. One Hf lies 0.21 Å outwards and 0.93 Å sideways from a site of S, with 4 S at 2.29, 2.59 (×2) and 2.78 Å and 4 Mo at 2.72 (×2), 3.27 and 3.40 Å.", "largest_moments_μB": ["Mo 0.30", "Mo 0.20", "Mo 0.20", "S 0.17"], "Bader_charges_e": ["S -0.86", "Hf +1.84"], "one_electron_levels_in_the_gap_eV": {"HSE06": ["0.04: up, filled, 58% on Mo, 40% on S", "1.05 (×2): up, empty, 76% on Mo, 22% on S", "0.96: down, empty, 56% on Mo, 39% on S", "1.13: down, empty, 75% on Mo, 23% on S"], "r²SCAN+rVV10 with spin–orbit coupling": ["0.04: filled", "0.49: empty", "0.56: empty", "0.63: empty", "0.70 (×2): empty"]}, "charge_correction_eV": 0.77, "nearest_atoms": ["S 0.88 0.51 2.85", "Hf -0.88 -0.51 1.80", "Mo 1.70 0.98 0.43", "S -0.07 -0.04 -0.82", "S -3.41 -0.04 1.56", "S -1.74 -2.93 1.56", "Mo -0.07 -2.29 -0.10", "Mo -2.02 1.08 -0.10", "S 3.43 -0.12 1.66", "S 1.61 3.03 1.66", "S -1.81 2.87 1.52", "S 1.58 -3.00 1.52", "Mo -3.38 -1.95 -0.01"], "next_states_found": [{"higher_by_eV": {"HSE06": 0.04}, "net_spin_μB": 1, "structure": "One S lies 1.21 Å outwards and 1.06 Å sideways from a site of S, with 1 Hf at 2.30 Å and 1 Mo at 2.61 Å. From it, that site's other neighbours are 2 Mo at 4.19 Å. One Hf lies 0.22 Å outwards and 0.98 Å sideways from a site of S, with 4 S at 2.30, 2.55 (×2) and 2.58 Å and 4 Mo at 2.79, 2.81, 3.31 and 3.43 Å. The sheet bends by 0.1 Å across the cell."}, {"higher_by_eV": {"HSE06": 0.12}, "net_spin_μB": 1, "structure": "One S lies 1.32 Å outwards and 1.06 Å sideways from a site of S, with 1 Hf at 2.26 Å and 1 Mo at 2.75 Å. From it, that site's other neighbours are 2 Mo at 3.93 and 3.96 Å. One Hf lies 0.71 Å outwards and 1.11 Å sideways from a site of S, with 3 S at 2.26 and 2.54 (×2) Å and 4 Mo at 2.82, 2.85, 3.52 and 3.61 Å."}]}, {"charge": 0, "method": "HSE06", "net_spin_μB": 0, "structure": "One S lies 1.36 Å outwards and 1.13 Å sideways from a site of S, with 1 Hf at 2.27 Å and 1 Mo at 2.74 Å. From it, that site's other neighbours are 2 Mo at 4.08 Å. One Hf lies 0.54 Å outwards and 0.97 Å sideways from a site of S, with 3 S at 2.27 and 2.58 (×2) Å and 4 Mo at 2.76 (×2), 3.37 and 3.54 Å.", "Bader_charges_e": ["S -0.89", "Hf +1.73"], "one_electron_levels_in_the_gap_eV": {"HSE06": [], "r²SCAN+rVV10 with spin–orbit coupling": []}, "nearest_atoms": ["S 0.93 0.54 2.95", "Hf -0.88 -0.51 2.09", "Mo 1.61 0.93 0.32", "Mo -0.07 -2.04 -0.06", "Mo -1.80 0.95 -0.06", "S -3.36 -0.04 1.55", "S -1.71 -2.90 1.55", "S 0.01 0.01 -1.31", "S 3.38 -0.08 1.61", "S 1.62 2.97 1.61", "S -1.71 2.80 1.51", "S 1.57 -2.88 1.51", "Mo -3.36 -1.94 0.00"], "next_states_found": [{"higher_by_eV": {"HSE06": 0.31}, "net_spin_μB": 2, "structure": "One S lies 1.21 Å outwards and 1.04 Å sideways from a site of S, with 1 Hf at 2.30 Å and 1 Mo at 2.62 Å. From it, that site's other neighbours are 2 Mo at 4.18 Å. One Hf lies 0.13 Å outwards and 0.96 Å sideways from a site of S, with 4 S at 2.30, 2.56 (×2) and 2.62 Å and 4 Mo at 2.75 (×2), 3.25 and 3.40 Å. The sheet bends by 0.1 Å across the cell."}]}, {"charge": -1, "method": "HSE06", "net_spin_μB": 1, "structure": "One S lies 1.20 Å outwards and 1.02 Å sideways from a site of S, with 1 Hf at 2.30 Å and 1 Mo at 2.62 Å. From it, that site's other neighbours are 2 Mo at 4.16 Å. One Hf lies 0.93 Å sideways from a site of S, with 4 S at 2.30, 2.58 (×2) and 2.62 Å and 4 Mo at 2.70 (×2), 3.19 and 3.38 Å. The sheet bends by 0.1 Å across the cell.", "largest_moments_μB": ["Mo 0.70", "Mo 0.69", "Mo -0.50", "Mo -0.39", "Mo 0.13", "Mo 0.13", "Mo 0.05"], "Bader_charges_e": ["S -0.92", "Hf +1.81"], "one_electron_levels_in_the_gap_eV": {"HSE06": ["0.25: up, filled, 70% on Mo, 28% on S", "0.36: up, filled, 58% on Mo, 38% on S", "0.56: down, filled, 66% on Mo, 29% on S, 5% on Hf"], "r²SCAN+rVV10 with spin–orbit coupling": ["0.29: filled", "0.39: filled", "0.55: filled"]}, "charge_correction_eV": 0.65, "nearest_atoms": ["S 0.85 0.49 2.84", "Hf -0.85 -0.49 1.63", "Mo 1.71 0.99 0.42", "S -0.10 -0.06 -0.84", "S -3.39 -0.04 1.54", "S -1.73 -2.91 1.55", "Mo 0.06 -2.36 -0.09", "Mo -2.02 1.23 -0.09", "S 3.44 -0.10 1.66", "S 1.63 3.03 1.66", "Mo -3.42 -1.97 0.01", "S 1.68 -3.03 1.52", "S -1.78 2.97 1.52"], "next_states_found": [{"higher_by_eV": {"HSE06": 0.1}, "net_spin_μB": 3, "structure": "One S lies 1.21 Å outwards and 1.03 Å sideways from a site of S, with 1 Hf at 2.30 Å and 1 Mo at 2.60 Å. From it, that site's other neighbours are 2 Mo at 4.21 Å. One Hf lies 0.11 Å outwards and 0.96 Å sideways from a site of S, with 4 S at 2.30 and 2.57 (×3) Å and 4 Mo at 2.75 (×2), 3.24 and 3.41 Å. The sheet bends by 0.2 Å across the cell."}]}], "lowest_neutral_shapes_of_the_search": [{"method": "r²SCAN+rVV10, roughly, in the small cell", "above_the_lowest_eV": 0.0, "net_spin_μB": 0, "structure": "One S lies 1.38 Å outwards and 1.11 Å sideways from a site of S, with 1 Hf at 2.27 Å and 1 Mo at 2.78 Å. From it, that site's other neighbours are 2 Mo at 4.11 Å. One Hf lies 0.51 Å outwards and 0.98 Å sideways from a site of S, with 3 S at 2.27 and 2.57 (×2) Å and 4 Mo at 2.76 (×2), 3.37 and 3.52 Å."}, {"method": "r²SCAN+rVV10, roughly, in the small cell", "above_the_lowest_eV": 0.35, "net_spin_μB": 2, "structure": "One S lies 1.21 Å outwards and 1.01 Å sideways from a site of S, with 1 Hf at 2.30 Å and 1 Mo at 2.64 Å. From it, that site's other neighbours are 2 Mo at 4.19 Å. One Hf lies 0.09 Å outwards and 0.97 Å sideways from a site of S, with 4 S at 2.30, 2.55 (×2) and 2.63 Å and 4 Mo at 2.74 (×2), 3.25 and 3.38 Å."}, {"method": "r²SCAN+rVV10, roughly, in the small cell", "above_the_lowest_eV": 0.79, "net_spin_μB": 0, "structure": "One Hf lies 0.45 Å beyond the sheet's outer plane of atoms, in a hollow, with 3 S at 2.38 (×2) and 2.45 Å and 5 Mo at 2.50, 3.48 (×2) and 3.86 (×2) Å. Of the host's atoms, these have drawn apart: Mo–S from 2.44 to 3.63 Å and Mo–S from 2.44 to 3.64 Å."}, {"method": "r²SCAN+rVV10, roughly, in the small cell", "above_the_lowest_eV": 1.47, "net_spin_μB": 4, "structure": "One Hf lies 1.22 Å beyond the sheet's outer plane of atoms, in a hollow, with 3 S at 2.35 Å and 3 Mo at 3.32 and 3.34 (×2) Å."}], "run_times": ["r²SCAN+rVV10 single point in our DFT code (48 atoms): 20 s on 4 vCPUs (AMD EPYC).", "r²SCAN+rVV10 rough relaxations of the search, up to eight in turn, in our DFT code, 23 runs (49 atoms): 73 to 3,961 s each on 4 vCPUs (AMD EPYC 9755).", "relaxations with a learned potential, and not DFT (49 atoms): 7 s on one shared H100.", "r²SCAN+rVV10 single point in our DFT code, 6 runs (108 to 109 atoms): 23 to 133 s each on 16 vCPUs (AMD EPYC, AMD EPYC 9755).", "r²SCAN+rVV10 relaxation in our DFT code, 16 runs (109 atoms): 100 to 266 s each on 16 vCPUs (AMD EPYC 9755).", "HSE06 single point in our DFT code (108 atoms): 11 s on one H200.", "HSE06 relaxation in our DFT code, 14 runs (109 atoms): 14 to 36 s each on one H100.", "HSE06 search for a lower electronic state in our DFT code, 4 runs (109 atoms): 37 to 136 s each on one H100.", "r²SCAN+rVV10 search for a lower electronic state in our DFT code, 4 runs (109 atoms): 429 to 1,698 s each on 16 vCPUs (AMD EPYC 9755).", "screened hybrid single point in our DFT code (108 atoms): 22 s on one H200.", "screened hybrid single point with a search for a lower electronic state in our DFT code, 4 runs (109 atoms): 37 to 102 s each on one H100.", "rev-vdW-DF2 single point in our DFT code (108 atoms): 31 s on 16 vCPUs (AMD EPYC).", "rev-vdW-DF2 relaxation with a search for a lower electronic state in our DFT code, 4 runs (109 atoms): 101 to 411 s each on 16 vCPUs (AMD EPYC 9755).", "r²SCAN+rVV10 spin–orbit single point in our DFT code (108 atoms): 16 s on one H200.", "r²SCAN+rVV10 spin–orbit single point with a search for a lower electronic state in our DFT code, 4 runs (109 atoms): 18 to 36 s each on one H100."]}